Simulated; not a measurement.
{"formula": "Ca3Cu2Ga4", "space_group": "C2/m", "property": "optical response and colour of a metal", "method": {"name": "r²SCAN", "program": "dft", "known_error": "In our tests on 21 metals, its reflectance near 633 nm missed the measured one by 4 percentage points in the median, but by 19 to 28 in copper, TiN and AuAl₂, and in an earlier test by 38 in VN."}, "notes": ["The spectrum is that of independent particles, without local fields or spin–orbit coupling. The free electrons' damping isn't calculated, but taken as 0.1 eV. The transitions between bands are smeared by 0.1 eV, and their lifetimes, which would smooth peaks and dips, are left out.", "A reflectance is a flat surface's at normal incidence, and the colour is that of its mirror reflection in daylight. They and ε are means over polarisations. The film is free-standing and has that mean ε, and the sunlight is AM1.5G. The sphere is far smaller than the wavelength, and a value for a range is a mean over photon energy.", "r²SCAN puts the filled d bands of Cu too high, so any transitions from them begin too low, in a true metal by some tenths of an eV.", "The lowest plasmon is taken as the first energy at which ε₁ rises through zero with an ε₂ under 2, or under 5 if that zero is sharp. The strongest peak of energy loss can lie far higher. Over 8 eV ε₁ often grazes zero, so the plasmon can be many eV wide, and another zero could have counted. Its energy hasn't been tested against measurement."], "values": {"unscreened_plasma_energy_of_free_electrons_eV": 3.94, "least_unscreened_plasma_energy_over_polarisations_eV": 2.87, "polarisation_of_plasmon_and_onset": "in the direction in which the crystal conducts best", "lowest_plasmon_eV": 12.78, "interband_onset_eV": null, "reflectance_percent": {"450 nm": 55, "550 nm": 67, "633 nm": 68, "650 nm": 68}, "permittivity_at_633_nm": {"ε1": -12, "ε2": 20}, "interband_ε2": {"0.5 eV": 53, "0.75 eV": 35, "1 eV": 26, "1.25 eV": 36, "1.5 eV": 25, "2 eV": 18, "3 eV": 6.0, "5 eV": 5.9}, "plasmonic_quality_−ε1/ε2_at_633_nm": 0.62, "colour_CIELAB": {"L*": 85, "a*": -3, "b*": 10, "C*": 10}, "sunlight_absorbed_by_an_opaque_piece_percent": 37, "daylight_through_a_10_nm_film_percent": 29, "width_of_hyperbolic_range_eV": 0.0, "absorption_of_a_small_sphere_in_water_um2_per_um3": {"400 to 700 nm": 26, "700 to 1350 nm": 4.9}, "mean_interband_ε2_from_800_to_2500_nm": 33}, "structure": {"cell": {"a": 10.592, "b": 4.355, "c": 8.505, "beta": 110.56}, "sites": [["Ca", "2a", 0, 0, 0], ["Ca", "4i", 0.3216, 0, 0.35], ["Cu", "4i", 0.4048, 0, 0.7338], ["Ga", "4i", 0.0292, 0, 0.364], ["Ga", "4i", 0.2664, 0, 0.9251]], "relaxed_in": "r²SCAN", "starting_structure": "a calculated one from the Alexandria database"}, "ground_state": {"method": "r²SCAN", "program": "dft", "energy_above_hull_meV_per_atom": 18, "magnetic_order": "none"}, "notes_on_the_results": {"notes": ["The free electrons' plasma energy is 3.94 eV (4.5 along b, 4.2 nearly perpendicular to the ab plane and 2.9 at 4° from a). The plasmon is given for light polarised in the direction in which the crystal conducts best. That polarisation's ε₁ first rises through zero at 1.48 eV, but with an ε₂ of 23 that is too damped to count as a plasmon. The lowest zero that is sharp, or has little loss, is the plasmon at 12.78 eV.", "Up to 8 eV, the mean ε₂ of the transitions between bands has a local peak of 9.3 at 3.9 eV. For light polarised in the direction in which the crystal conducts best, the ε₂ of the transitions between bands is already over 1 at 0.3 eV, the lowest energy that is looked at, so no onset is given. A clear window, in which it stays under 1 just above the plasmon, is looked for only where the plasmon lies under 5 eV.", "At 633 nm, depending on the polarisation, the reflectance runs from 65 to 73%, a contrast of 8 points.", "Between 0.5 and 5 eV, a small sphere of it in water absorbs with its most prominent peak at 2.96 eV, where its cross-section for each volume is 49 μm² per μm³ and ε is −3.7 + 5.4i for the polarisation that absorbs most. By 5 eV that cross-section has risen further, to 82. The sphere's plasmon needs ε₁ near −3.5 and a small ε₂.", "From 3.02 eV to 3.83 eV, ε₁ is negative for one polarisation and positive for another, and that is the widest of several such stretches. But to count as hyperbolic it has to be larger in size than ε₂ in both, and no such range is 0.05 eV wide. Within that stretch it comes nearest at 3.42 eV, where ε is −2.5 + 6.5i at 41° from a and 3.3 + 8.9i at 21° from c."]}, "run_times": {"this_property": ["r²SCAN single point with independent-particle optics (9 atoms, 375 k-points, 129 bands, k·p interpolation between the k-points): 59 s on 16 vCPUs (AMD EPYC)."]}}